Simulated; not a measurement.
{"formula": "Dy2SnS5", "space_group": "Pbam", "property": "refractive index and optical absorption", "method": {"name": "r²SCAN by independent particles, moved to HSE06's gap, without excitons, local fields, phonons or spin–orbit coupling", "program": "our DFT code"}, "notes": ["The 4f electrons of Dy are held in the core, so every transition from or to them is missing, and the real crystal can absorb light below these onsets.", "The onsets share the error of HSE06's gap. In our tests on six semiconductors with 4f electrons in the core, HSE06's gap was narrower than the measured one, mostly an edge of absorption, by 0.35 eV on average and by up to 0.6.", "The remaining notes are on the crystal's structure and ground state.", "Dy is calculated as trivalent, with its 4f electrons held in the core, so their moment and levels are left out. Its PAW file is pslibrary's, regenerated with an added f projector that was set by agreement with VASP.", "The ground state's values with spin–orbit coupling are our DFT code's without it, plus the changes that VASP finds in r²SCAN, since our DFT code can't add it with our PAW files that hold 4f electrons in the core."], "caution": "Some of these results are doubtful; see the notes after them.", "structure": {"cell": {"a": 7.737, "b": 11.321, "c": 3.794}, "sites": [["Dy", "4g", 0.0257, 0.3267, 0], ["Sn", "2b", 0, 0, 0.5], ["S", "2d", 0, 0.5, 0.5], ["S", "4g", 0.1681, 0.0978, 0], ["S", "4h", 0.1778, 0.806, 0.5]], "relaxed_in": "r²SCAN", "starting_structure": "a calculated one from the Materials Project"}, "values": {"refractive_index_at_long_wavelengths": 2.89, "electronic_permittivity": 8.35, "refractive_index_at_589_nm": 3.26, "refractive_index_at_589_nm_by_polarisation": {"along a": 3.34, "along b": 3.33, "along c": 3.11}, "birefringence_at_long_wavelengths": 0.11, "birefringence_at_589_nm": 0.228, "abbe_number": null, "onset_of_direct_absorption_at_1_per_μm_eV": 1.56, "onset_above_band_gap_eV": 0.58, "onset_of_direct_absorption_at_10_per_μm_eV": 2.46, "direct_absorption_at_589_nm_per_μm": 3.3, "efficiency_of_an_ideal_solar_cell_0.5_μm_thick_by_direct_absorption_percent": 20.7}, "ground_state": {"method": "r²SCAN", "program": "our DFT code", "energy_above_hull_meV_per_atom": 17, "magnetic_order_without_4f_moments": "none"}, "notes_on_the_results": {"notes": ["Every transition is moved up by 0.47 eV, which makes the least direct gap 1.03 eV, as in HSE06. The band gap in HSE06 is 0.97 eV, and without phonons nothing is absorbed between the two.", "The transition across r²SCAN's least direct gap, at Γ, is weak: its Kane energy 2|p|²/m is 0.34 eV, as a mean over polarisations (1.0 along a, 0.00 along b and 0.00 along c). The first transition at that point whose mean Kane energy is 1 eV or more lies 0.74 eV higher.", "Direct absorption that is under 1 per μm, but can still matter in a thick piece, begins at the least direct gap of 1.03 eV.", "Some polarisation reaches 1 per μm at 1.08 eV, and at 1.72 eV all of them do, a spread of 0.64 eV. By axis, it is first reached at 1.08 eV along a, 1.53 eV along b and 1.72 eV along c. In between, the strongest absorption falls back to 1.0 per μm, at 1.48 eV.", "Up to 8 eV, the mean ε₂, smoothed, has a peak of 12 at 5.2 eV.", "Light of 589 nm lies above the direct gap, so the index there is the real part of a complex one, which we haven't tested and which can change fast with the wavelength. The mean index rises by 0.1410 from 656 to 486 nm, for an Abbe number of 16.1, which doesn't count, since the crystal absorbs at or near those wavelengths.", "Sunlight (AM1.5G) offers 49.6 mA/cm² above the band gap of 0.97 eV, of which a film 500 nm thick on a mirror, with no reflection at its front, absorbs 33.3 by direct transitions. With only the radiative loss of a perfect absorber with that gap, a film's efficiency would be 20.7%.", "The remaining notes are on the crystal's structure and ground state.", "At its size, the gap in r²SCAN is typically 20 to 40% too narrow, by our tests, and can be under half the real one."], "on_the_method": {"known_error": "We have no test with 4f electrons held in the core, and in our tests on 54 other crystals with direct gaps over 1.2 eV, it missed the refractive index measured below the gap by 3% on average."}}, "run_times": {"this_property": ["Our DFT code, HSE06 single point with band energies (16 atoms, 48 k-points, bands at 1 k-point): 2.1 min on 16 vCPUs (AMD EPYC).", "Our DFT code, r²SCAN single point with independent-particle optics, 2 runs (16 atoms, 120 k-points): 31 s (1 k-point for the optics, 43 empty bands) and 14 min (84 empty bands) on 4 vCPUs (AMD EPYC).", "Together these used 91 vCPU-minutes."]}}